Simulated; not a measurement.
{"formula": "CuAlCr4Se8", "space_group": "F-43m", "property": "lattice thermal conductivity", "of": {"temperature_K": 300}, "method": {"name": "the phonons' Boltzmann equation with three-phonon, four-phonon and isotope scattering but none by spins, and wave-like tunnelling between branches, on forces from r²SCAN", "program": "The DFT code, phono3py 4.13 and FourPhonon 1.3, with our own scripts for the force constants", "known_error": "In our test of r²SCAN near 300 K on 44 crystals that are bonded in three dimensions, it lay typically 13% above single crystals' measured values and 50% above polycrystals', and one in ten was off by a factor of 2. None of those was a metal or a magnet, or held hydrogen."}, "notes": ["The crystal is taken as perfectly ordered, and any mixing of its elements on one kind of site, as in a solid solution, would usually lower the conductivity, and greatly if their masses differ widely.", "The conductivity is a mean over directions, for the perfect lattice as it is at 0 K, whether or not that survives to this temperature.", "The force constants were fitted to the forces in 56 randomly displaced supercells, with Born charges found by perturbation theory with PBEsol+U, on the crystal as relaxed in that, with a U of 2.8 eV on Cr.", "The forces are those of the ferromagnetic state that was calculated, at 0 K. Heat that the spins carry is left out, and so is their scattering of phonons. That scattering would lower the lattice's part, above all where the spins are disordered. In our test at 300 K, MnF₂, MnO and MnTe, and NiO and Fe₂O₃ with a U, came out at 0.7 to 1.4 times their measured conductivities, but Cr₂O₃ at 3.4 times.", "The strongest bonds set the cubic forces' share, which says little of a loosely held atom.", "The carriers' medians are weighted by the heat that each mode carries, and that of the free path needn't be the product of the other two. These medians follow whichever modes still carry the heat, so more scattering can raise them.", "Branches are counted from the lowest at each wavevector.", "The phonons' mesh has 729 wavevectors, and a listed mode's share of the heat is that of all its equivalent wavevectors together. The modes nearest Γ also stand for the longer waves that the mesh misses, so their shares, and those of the lowest frequencies, depend on the mesh.", "Tunnelling between branches is in the conductivity, and is left out of the shares of the heat and of the medians.", "An element's sites are numbered in the order in which the structure lists them.", "The heat capacity and the diffusivity too are the vibrations' alone.", "Wavevectors q are in the reciprocal axes of the conventional cell.", "The remaining notes are on the crystal's structure and ground state.", "r²SCAN can choose the wrong magnetic order, or give one to a crystal that really has none."], "caution": "The crystal's structure or ground state is in some doubt; see the notes after the results.", "values": {"conductivity_W_per_m_K": 9.7, "isotopically_pure_conductivity_W_per_m_K": 9.9, "conductivity_in_100_nm_grains_W_per_m_K": 4.3, "frequency_below_which_heat_is_carried_in_100_nm_grains_cm-1": {"50%": 59, "90%": 127}, "percent_of_heat_by_the_lowest_three_branches_in_100_nm_grains": 78, "lattice_thermal_diffusivity_mm2_per_s": 5.2, "isochoric_heat_capacity_MJ_per_m3_K": 1.86, "heat_carriers": {"median_free_path_nm": 140, "median_speed_km_per_s": 2.5, "median_lifetime_ps": 38, "percent_of_heat_capacity_that_carries_half_the_heat": 0.74}, "frequency_below_which_heat_is_carried_cm-1": {"50%": 44, "90%": 88}, "percent_of_heat_by_frequency_cm-1": {"0 to 20": 8, "20 to 40": 36, "40 to 60": 28, "60 to 80": 16, "80 to 100": 5, "100 to 120": 2, "120 to 140": 2, "over 140": 3}, "percent_of_heat_by_branch": {"1": 30, "2": 37, "3": 22, "4": 1, "5": 1, "6": 1, "7 to 42": 7}, "modes_that_carry_the_most_heat": [{"branch": 3, "at": "q = (1/9, 1/9, 1/9)", "equivalent_wavevectors": 8, "frequency_cm-1": 31, "speed_km_per_s": 5.0, "lifetime_ps": 91, "percent_of_heat": 6.8}, {"branch": 2, "at": "q = (1/3, 1/9, 1/9)", "equivalent_wavevectors": 24, "frequency_cm-1": 32, "speed_km_per_s": 2.5, "lifetime_ps": 120, "percent_of_heat": 4.8}, {"branch": 2, "at": "q = (2/9, 0, 0)", "equivalent_wavevectors": 6, "frequency_cm-1": 20, "speed_km_per_s": 2.8, "lifetime_ps": 280, "percent_of_heat": 4.7}, {"branch": 1, "at": "q = (2/9, 0, 0)", "equivalent_wavevectors": 6, "frequency_cm-1": 20, "speed_km_per_s": 2.8, "lifetime_ps": 280, "percent_of_heat": 4.7}, {"branch": 2, "at": "q = (1/9, 1/9, 1/9)", "equivalent_wavevectors": 8, "frequency_cm-1": 16, "speed_km_per_s": 2.5, "lifetime_ps": 210, "percent_of_heat": 3.9}, {"branch": 1, "at": "q = (1/9, 1/9, 1/9)", "equivalent_wavevectors": 8, "frequency_cm-1": 16, "speed_km_per_s": 2.5, "lifetime_ps": 210, "percent_of_heat": 3.9}, {"branch": 3, "at": "q = (1/3, 1/9, 1/9)", "equivalent_wavevectors": 24, "frequency_cm-1": 56, "speed_km_per_s": 4.5, "lifetime_ps": 29, "percent_of_heat": 3.6}, {"branch": 1, "at": "q = (1/3, 1/9, 1/9)", "equivalent_wavevectors": 24, "frequency_cm-1": 31, "speed_km_per_s": 2.7, "lifetime_ps": 76, "percent_of_heat": 3.5}], "heat_capacity_weighted_anharmonic_linewidth_percent_of_frequency": 0.8, "cubic_forces_at_classical_thermal_displacements_percent_of_harmonic": 17, "four_phonon_percent_of_heat_carrying_phonons_scattering": 5, "tunnelling_percent_of_conductivity": 2}, "structure": {"cell": {"a": 10.488}, "sites": [["Cu", "4a", 0, 0, 0], ["Al", "4c", 0.25, 0.25, 0.25], ["Cr", "16e", 0.6287, 0.6287, 0.6287], ["Se", "16e", 0.3827, 0.3827, 0.3827], ["Se", "16e", 0.8671, 0.8671, 0.8671]], "relaxed_in": "r²SCAN", "starting_structure": "a calculated one from the Materials Project"}, "ground_state": {"method": "r²SCAN", "program": "dft", "energy_above_hull_meV_per_atom": 0, "magnetic_order": "ferromagnetic"}, "notes_on_the_results": {"notes": ["The conductivity would be 6% higher without four-phonon scattering, and 1% lower in the relaxation-time approximation.", "Our own correction for the longest sound waves, which phono3py's mesh samples poorly, gives 13% of the conductivity.", "The grains' walls are taken to scatter every phonon. The conductivity in grains includes 0.17 W/(m K) of tunnelling, which was calculated again with the walls' scattering added to the modes' widths.", "By the fitted force constants, the lowest optical mode at Γ is 98 cm⁻¹, with 72% of its kinetic energy on Se (41% on Se2 and 31% on Se1) and 28% on Cr; and the lowest mode of the waves that double the cell, at L, is 56 cm⁻¹, moving the atoms mostly across the wavevector, with 69% of its kinetic energy on Se (39% on Se2 and 30% on Se1) and 24% on Cr. A mode can be low because its atoms are heavy, so these shares needn't show which atom is held most loosely.", "A separate calculation of its harmonic spectrum, by frozen waves, found no imaginary mode at its own wavevectors.", "The remaining notes are on the crystal's structure and ground state.", "The gap depends on the magnetic order: on the k-points of the final runs in r²SCAN, an order with opposed spins at +2.2 meV per Cr has a gap about 0.4 eV wider than the given order's.", "Without a U, the gap in r²SCAN of a compound with moments on an open d shell can be several times too narrow."]}, "run_times": {"this_property": ["Drawing of randomly displaced supercells: 1 s on 4 vCPUs (AMD EPYC).", "r²SCAN single point, 60 runs (spin-polarised): from 23 s (42 atoms, 9 k-points) to 1.7 min (70 atoms, 12 k-points) on 16 vCPUs (AMD EPYC), summing to 51 min.", "PBEsol+U single point, 14 runs (14 atoms, spin-polarised): from 6 s (16 k-points, light settings) to 27 s (3×3×3 k-mesh) on 4 vCPUs, summing to 3.5 min.", "PBEsol+U search for the lowest filling of the orbitals, 2 runs (14 atoms, 2×2×2 k-mesh, spin-polarised, light settings): 8 to 9 s each on 4 vCPUs.", "PBEsol+U relaxation (14 atoms, 4×4×4 k-mesh, spin-polarised, 5 steps): 29 s on 4 vCPUs (Intel Xeon).", "PBEsol+U single point with band energies, 3 runs (14 atoms, 5×5×5 k-mesh, spin-polarised): from 26 s (bands at 7 k-points) to 46 s (bands at 33 k-points) on 4 vCPUs (Intel Xeon), summing to 1.8 min.", "PBEsol+U DFPT permittivity and Born charges with their ground state (14 atoms, 5×5×5 k-mesh, further k-points of its own for the field's response, spin-polarised): 87 s on 16 vCPUs (AMD EPYC).", "phono3py and FourPhonon, phonon Boltzmann transport with three-phonon scattering and randomly sampled four-phonon processes, after a fit of force constants to given forces (14 atoms, 729 three-phonon q-points): 88 s on 16 vCPUs (Intel Xeon).", "Together these used 15 vCPU-hours."]}}